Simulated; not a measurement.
{"formula": "ErPO4", "space_group": "I4_1/amd", "property": "the electronic and static permittivities, Born charges and optical vibrations at Γ", "method": {"name": "the dielectric response, starting from the crystal as relaxed in RPBE", "program": "our DFT code", "run_in": "RPBE", "as_run": ["Our DFT code calculated the response to a field and the vibrations at Γ by perturbation theory in RPBE, for the relaxed crystal."], "by_quantity": ["birefringence: RPBE, of the electrons alone, at long wavelengths; in size", "refractive index: RPBE, of the electrons alone, at long wavelengths"], "in_general": "Perturbation theory gives the electronic permittivity and, except in most magnets, the Born charges. Where it can't take the ground state's functional, another stands in. Harmonic vibrations give the ions' part. Against measurements, r²SCAN's electronic permittivity was typically 5% off (HSE06's 2%), at worst 31% high or 66% low, and the top frequency 3%. Across 120 crystals, r²SCAN's static permittivity was typically 4% off below 20, and 21% above. Our DFT code gives the electrons' response and force constants. A repeat uses VASP. Our own scripts take slopes where runs give only forces or Berry phases, impose symmetry and sum rules, find the modes, and apply Gonze and Lee's formulas.", "caveats": ["Our PAW files hold the 4f electrons of Er in the core, as those of a trivalent ion, so its 4f moments and levels are left out unless a method treats that shell by name."]}, "notes": ["Our DFT code calculated the response to a field and the vibrations at Γ by perturbation theory in RPBE, for the relaxed crystal."], "values": {"electronic_permittivity": 3.23, "static_permittivity": 10.0, "refractive_index": 1.797, "birefringence": 0.12, "lowest_optical_vibration_at_Γ_in_cm⁻¹": 122, "highest_vibration_at_Γ_without_the_longitudinal_shift_in_cm⁻¹": 996, "highest_vibration_at_Γ_with_the_longitudinal_shift_in_cm⁻¹": 1121}, "structure": {"origin_choice": 2, "cell": {"a": 7.008, "c": 6.045}, "sites": [["Er", "4a", 0, 0.75, 0.125], ["P", "4b", 0, 0.25, 0.375], ["O", "16h", 0, 0.0762, 0.2127]], "relaxed_in": "RPBE", "starting_structure": "a measured one from the Crystallography Open Database"}, "notes_on_the_results": {"notes": ["Electronic permittivity ε∞, with the ions held: 3.08 in the plane of a and b and 3.52 along c, with a mean of 3.23. Well below the gap and above the vibrations, the mean gives a refractive index of 1.797, and the birefringence is 0.120, with the higher index for a field along c.", "Born charges in e, as means over directions: Er +3.96, P +3.64 (principal values +3.27, +3.27 and +4.38), O −1.90 (principal values −2.91, −1.79 and −1.00).", "Static permittivity, with the ions free and the cell held: 9.67 in the plane of a and b and 10.7 along c, with a mean of 10.0. Of the 6.79 that the ions add to the mean, 3.62 comes from the vibration at 169 cm⁻¹ (kinetic energy 46% O, 36% Er and 18% P), 1.99 from that at 242 cm⁻¹ (55% O, 35% Er and 10% P) and 0.55 from that at 926 cm⁻¹ (57% O and 43% P). The polar vibrations' mean frequency, weighted by what each adds and taken over inverse squares, is 204 cm⁻¹.", "Optical vibrations at Γ, without the longitudinal shift, run from 122 to 996 cm⁻¹, and number 33. The lowest one's kinetic energy is 89% Er, and the highest one's 59% O and 41% P. With the field that a long polar wave brings, the highest frequency in any direction is 1121 cm⁻¹, and that vibration's kinetic energy is 52% O and 48% P."]}, "run_times": {"this_calculation": ["Our DFT code, RPBE DFPT Γ-point phonons, permittivity and Born charges with their ground state (12 atoms, 4×4×4 k-mesh): 1.9 min on 4 vCPUs (Intel Xeon)."]}}